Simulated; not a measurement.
{"formula": "SnV4Te8", "space_group": "F-43m", "property": "relaxed structure and formation energy", "method": {"name": "r²SCAN+rVV10", "program": "dft", "known_error": "On compounds with a large volume per atom in our tests, it missed measured formation enthalpies by 0.06 eV per atom and volumes by 1.7% on average. Its competing phases and elements may have used any of our builds. Put on one zero, their energies agreed within 0.13 meV per atom in nine of ten, but about one magnetic run in fifty ended in another state."}, "notes": ["A learned potential took the relaxation's first steps, and DFT finished it. No distortion of lower symmetry was looked for, except any that an order of spins or orbitals brings, so the crystal may be unstable against one.", "The values with spin–orbit coupling rest on a further run, with no atom moved and the spins started along c. All the others leave it out.", "The hull is built from a list of measured and predicted phases of these elements, in the same method. Most of those were relaxed by a learned potential and then loosely by DFT, which in a few left the potential's cell as it was.", "In our tests the cohesive energies of 22 transition metals missed by 0.4 eV per atom on average, and a compound carries its elements' errors in proportion.", "The states at the Fermi level are averaged over about 0.1 eV.", "A label such as Te1 counts that element's sites, in the structure's order.", "The formation energy is relative to grey Sn, bcc V and trigonal Te.", "Our list of phases has no other structure of this formula, so none was compared.", "r²SCAN+rVV10 can give a metal moments that are too large, or that the real one lacks, and can choose the wrong order."], "structure": {"cell": {"a": 11.292}, "sites": [["Sn", "4a", 0, 0, 0], ["V", "16e", 0.3917, 0.3917, 0.3917], ["Te", "16e", 0.1418, 0.1418, 0.1418], ["Te", "16e", 0.628, 0.628, 0.628]], "relaxed_in": "r²SCAN+rVV10", "before_relaxation": {"source": "a calculated one from the Alexandria database", "space_group": "F-43m", "cell": {"a": 11.181}, "sites": [["Sn", "4a", 0, 0, 0], ["V", "16e", 0.3994, 0.3994, 0.3994], ["Te", "16e", 0.144, 0.144, 0.144], ["Te", "16e", 0.6317, 0.6317, 0.6317]]}}, "values": {"formation_energy_eV_per_atom": -0.47, "energy_above_hull_meV_per_atom": 49, "cohesive_energy_eV_per_atom": 3.8, "band_gap_eV": 0.0, "states_at_fermi_level_per_eV_per_atom": 0.38, "unenhanced_sommerfeld_coefficient_mJ_per_K2_per_mol_of_atoms": 0.91, "density_g_per_cm3": 6.2, "volume_Å3_per_atom": 27.69, "magnetic_order": "ferromagnetic", "kind_of_order_is_decided_in_this_method": true, "net_moment_μB_per_formula_unit": 7.79, "formation_energy_with_spin_orbit_eV_per_atom": -0.465, "band_gap_with_spin_orbit_eV": 0.0, "states_at_fermi_level_with_spin_orbit_per_eV_per_atom": 0.38, "dimensions_of_bonding": 3, "is_polar": false, "nearest_neighbours_Å": {"V–Te": 2.69, "Sn–Te": 2.77}, "neighbours": {"Sn": "4 Te at 2.77 Å [SnTe₄ tetrahedron]", "V": "6 Te (3 at 2.69 and 3 at 2.87 Å) [VTe₆ octahedron, angles 74 to 99°]", "Te1": "1 Sn at 2.77 Å and 3 V at 2.87 Å", "Te2": "3 V at 2.69 Å"}, "shortest_distances_of_other_pairs_Å": {"V–V": 3.46}, "lowest_mixture_of_other_formulas": [{"formula": "VTe2", "space_group": "Pa-3", "share_of_atoms": 0.577, "formation_energy_eV_per_atom": -0.547, "structure_is_by_analogy": true}, {"formula": "V3Te4", "space_group": "C2/m", "share_of_atoms": 0.269, "formation_energy_eV_per_atom": -0.595, "structure_is_from": "the Materials Project"}, {"formula": "SnTe", "space_group": "Fm-3m", "share_of_atoms": 0.154, "formation_energy_eV_per_atom": -0.283, "structure_is_from": "the Materials Project"}], "energy_above_that_mixture_meV_per_atom": 49}, "notes_on_the_results": {"notes": ["Through its 4 Te, Sn shares corners with 12 V. Through its 6 Te, V shares edges with 6 V, and corners with 3 Sn.", "A distortion to a lower symmetry strains the crystal by up to 1.0% and shifts atoms by up to 0.08 Å, which is averaged out in the structure that is given. Before that averaging, 3/4 of V has 6 Te at 2.67 to 2.91 Å and 1/4 has 6 Te (3 at 2.70 and 3 at 2.85 Å)."]}, "run_times": {"relaxation_and_ground_state": ["The learned potential PET-OMat, first guess at the structure, which DFT may not use (13 atoms): 8 s on 4 vCPUs (Intel Xeon).", "r²SCAN+rVV10 single point, 9 runs (13 atoms): from 15 s (5×5×5 k-mesh, light settings) to 31 s (4×4×4 k-mesh, spin-polarised, light settings) on 4 vCPUs, summing to 3.5 min.", "r²SCAN+rVV10 single point, 19 runs (spin-polarised): from 7 s (13 atoms, 4×4×4 k-mesh, light settings) to 74 s (13 atoms, 8×8×8 k-mesh) on 16 vCPUs, summing to 7.7 min.", "r²SCAN+rVV10 relaxation, 8 runs (spin-polarised): from 19 s (13 atoms, 5×5×5 k-mesh, 5 steps) to 3.3 min (26 atoms, 64 k-points, 12 steps) on 16 vCPUs, summing to 10 min.", "r²SCAN+rVV10 single point (13 atoms, 5×5×5 k-mesh, spin-polarised, light settings): 33 s on 16 vCPUs (AMD EPYC).", "r²SCAN+rVV10 single point with band energies, 2 runs (13 atoms, 320 k-points, spin-polarised): 32 s (bands at 14 k-points) and 51 s (bands at 90 k-points) on 16 vCPUs (AMD EPYC).", "r²SCAN+rVV10 single point with density of states (13 atoms, 4×4×4 k-mesh, 8×8×8 k-mesh for the density of states, spin-polarised): 24 s on 16 vCPUs (AMD EPYC).", "r²SCAN+rVV10+SOC single point with density of states (13 atoms, 4×4×4 k-mesh, 8×8×8 k-mesh for the density of states): 3.4 min on 16 vCPUs (AMD EPYC).", "Together these used 6.5 vCPU-hours."]}}